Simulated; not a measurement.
{"formula": "HoRhSi", "space_group": "Pnma", "property": "electric field gradients and quadrupole couplings", "method": {"name": "r²SCAN", "program": "our DFT code", "known_error": "In our tests on 74 crystals, 83 quadrupole couplings of various elements lay typically 10% from the measured ones, and within 25% four times in five, though small ones can be far off."}, "notes": ["The gradients are for atoms at rest. Vzz is the tensor's principal value of largest size.", "In our tests on five metals of lanthanides with 4f in the core, each relaxed in both codes, our DFT code's and VASP's gradients at atoms other than the lanthanide and Pt differed by up to a quarter, and small ones and their asymmetries by more.", "The remaining notes are on the crystal's structure and ground state.", "Ho is calculated as trivalent, with its 4f electrons held in the core, so their moment and levels are left out. Its PAW file is pslibrary's, regenerated with an added f projector that was set by agreement with VASP."], "caution": "Some of these results are doubtful; see the notes after them.", "structure": {"cell": {"a": 6.851, "b": 4.219, "c": 7.329}, "sites": [["Ho", "4c", 0.0015, 0.25, 0.1905], ["Rh", "4c", 0.3474, 0.25, 0.9317], ["Si", "4c", 0.2038, 0.25, 0.6046]], "relaxed_in": "r²SCAN", "starting_structure": "a calculated one from the Materials Project"}, "values": {"sites": {"Ho": {"Vzz_1e21_V_per_m2": null}, "Rh": {"Vzz_1e21_V_per_m2": 4.97, "asymmetry": 0.43, "Vzz_axis": "towards a neighbouring Si"}, "Si": {"Vzz_1e21_V_per_m2": 1.66, "asymmetry": 0.03}}}, "ground_state": {"method": "r²SCAN", "program": "our DFT code", "energy_above_hull_meV_per_atom": 0, "magnetic_order_without_4f_moments": "none"}, "notes_on_the_results": {"notes": ["In 10²¹ V/m², Vzz comes out as +6.47 (asymmetry 0.67) at Ho. That isn't given as a value, since the 4f electrons are frozen as a round shell, which leaves out their own gradient.", "By Löwdin's projections, Rh's d orbitals hold 8.35 electrons, and dxy + dx²−y² − (dxz + dyz)/2 − dz² is +0.08, with z along the axis of Vzz. These counts move charge from anions to cations, so they compare only between sites with like neighbours, and to about 0.03 electron. A positive imbalance makes Vzz more positive, but uneven p orbitals, which aren't counted, often outweigh it.", "At Si, a coarser mesh of k-points may change the gradient by up to a quarter, or by 0.04 × 10²¹ V/m² where it is small."]}, "run_times": {"this_property": ["Our DFT code, r²SCAN single point with electric field gradients (12 atoms, 924 k-points): 17 s on 16 vCPUs (AMD EPYC).", "Our DFT code, r²SCAN single point with electric field gradients (12 atoms, 400 k-points): 26 s on 4 vCPUs (AMD EPYC).", "Our DFT code, r²SCAN single point (12 atoms, 400 k-points): 37 s on 4 vCPUs (AMD EPYC).", "Together these used 8.7 vCPU-minutes."]}}